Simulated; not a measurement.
{"formula": "TlBa2InI6", "space_group": "R3", "property": "orbital make-up of the electronic states", "method": {"name": "r²SCAN+rVV10, with Löwdin's projections of the states", "program": "our DFT code", "known_error": "In our tests on 61 crystals, our DFT code and VASP agreed within 0.05 eV on a centre and 1 point on a share nine times in ten, but another choice of orbitals often changes a share by 10 to 60% of itself, and typically moves a centre by 0.1 eV, or by 0.3 for an early metal's d and 0.7 for a metal's p."}, "notes": ["Our DFT code projects the states on free atoms' orbitals, made orthogonal by Löwdin's method, and our own script averages over energy, so counts and shares are approximate.", "A shell's centre is the mean energy of the middle 80% of its filled states, over all its element's atoms, and its marks are the means around their 10% and 90% points. Its count includes its share of the bonds, so a formally empty shell has one too.", "Energies are from the valence-band top, and states are counted down to −17 eV. A shell may have gaps between its marks, so its centre is a mean and needn't be a level. Weight in a distant band can pull a mark far out, and the centre too.", "The shares of the highest filled and the lowest empty state are means over any states that are degenerate with them. Those within 0.3 eV can differ, since a flatter band nearby can outweigh that state.", "The rest of the states lies in shells that aren't named, such as most elements' outer s, or in no orbital, as between the atoms. Most metals' empty p shells aren't projected on, so their neighbours' counts and shares take in part of that weight.", "The empty d shell of Ba is projected on for the shares, and not for the counts.", "The d shell of Ba is wide enough to take in part of the neighbours' states, so its weight in the filled states can be too high.", "These states are calculated without spin–orbit coupling, which would split Ba 5p, I 5p, In 5p and Tl 6p.", "The remaining notes are on the crystal's structure and ground state.", "Without spin–orbit coupling, the gap in r²SCAN+rVV10 of a halide of Tl or Pb is typically about 10% too narrow.", "With spin–orbit coupling a gap in r²SCAN+rVV10 is usually too narrow, so it needn't be nearer the real one than the gap without."], "structure": {"cell": {"a": 8.864, "c": 22}, "sites": [["Tl", "3a", 0, 0, 0], ["Ba", "3a", 0, 0, 0.2083], ["Ba", "3a", 0, 0, 0.7082], ["In", "3a", 0, 0, 0.5005], ["I", "9b", 0.0411, 0.3691, 0.772], ["I", "9b", 0.0425, 0.6703, 0.2704]], "relaxed_in": "r²SCAN+rVV10", "starting_structure": "a calculated one from the Alexandria database"}, "values": {"filled_shells": {"Tl 6s": {"electrons_per_atom": 2.0, "centre_eV": -4.34, "lower_mark_eV": -5.1, "upper_mark_eV": -0.9}, "Tl 6p": {"electrons_per_atom": 1.0, "centre_eV": null, "lower_mark_eV": null, "upper_mark_eV": -1.6}, "Ba 5p": {"electrons_per_atom": 6.0, "centre_eV": -13.11, "lower_mark_eV": -13.3, "upper_mark_eV": -12.0}, "In 5s": {"electrons_per_atom": 2.0, "centre_eV": -2.6, "lower_mark_eV": -4.2, "upper_mark_eV": -0.2}, "In 5p": {"electrons_per_atom": 1.0, "centre_eV": null, "lower_mark_eV": null, "upper_mark_eV": -1.6}, "I 5p": {"electrons_per_atom": 5.6, "centre_eV": -1.93, "lower_mark_eV": -2.9, "upper_mark_eV": -1.2}}, "shares_within_0.3_eV_of_the_valence_band_top_percent": {"I 5p": 53, "In 5s": 38, "Ba 5d": 4, "Tl 6s": 2, "Tl 6p": 1, "the rest": 2}, "shares_within_0.3_eV_of_the_conduction_band_bottom_percent": {"In 5p": 33, "Tl 6p": 28, "Ba 5d": 19, "I 5p": 6, "the rest": 14}, "shares_of_the_highest_filled_state_percent": {"I 5p": 53, "In 5s": 31, "Tl 6s": 8, "Ba 5d": 3, "In 5p": 1, "Tl 6p": 1, "the rest": 3}, "shares_of_the_lowest_empty_state_percent": {"In 5p": 33, "Tl 6p": 30, "Ba 5d": 23, "I 5p": 3, "the rest": 11}}, "ground_state": {"method": "r²SCAN+rVV10", "program": "our DFT code", "energy_above_hull_meV_per_atom": 96, "magnetic_order": "none"}, "notes_on_the_results": {"notes": ["Part of Tl 6p lies far down, among the s bands, which pull its lower mark down to −12.2 eV, and can pull its centre too, which comes out at −3.70 eV, so neither is given as a value.", "Part of In 5p lies far down, among the s bands, which pull its lower mark down to −12.2 eV, and can pull its centre too, which comes out at −3.61 eV, so neither is given as a value.", "The highest energy at which Ba 5p holds most of the states is −13.05 eV, and the next band begins 0.75 eV above that."]}, "run_times": {"this_property": ["Our DFT code, r²SCAN+rVV10 single point with density of states, 2 runs (10 atoms, 4×4×4 k-mesh, 8×8×8 k-mesh for the density of states): 32 to 91 s each on 16 vCPUs.", "Of these, the runs added for the analysis of the shells (methods run: r²SCAN+rVV10) used 24 vCPU-minutes.", "Of these, the runs added for the analysis of the band edges (methods run: r²SCAN+rVV10) used 8.5 vCPU-minutes.", "A calculation may also rest on runs that weren't added for it."]}}